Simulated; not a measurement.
{"formula": "CaCl2", "space_group": "P4_2/mnm", "property": "Bader charges", "method": {"name": "r²SCAN+rVV10, with Bader's analysis of the density", "program": "our DFT code", "known_error": "In our tests on over 100 crystals, our DFT code's and VASP's mean charges of an element differed by 0.01 e in the median, and by about 0.3 e at most, in perchlorates, where our DFT code's match a calculation with all the electrons."}, "notes": ["A Bader charge is not an oxidation state: in a salt it's usually smaller, and in an alloy it also counts how the atoms share the space.", "Our own script averages the atoms' charges, and gives any maximum of the density on a bond between two like atoms of a non-metal or metalloid to those atoms.", "The remaining notes are on the crystal's structure and ground state.", "A measured crystal that otherwise matches it is reported with a distortion to a lower symmetry, which the calculated one lacks.", "A real form can lie above another if it is made at high pressure or temperature. DFT can also misrank two forms, as r²SCAN puts rutile above anatase, and hcp Co above bcc.", "The gap of a halide in r²SCAN+rVV10 is typically 25 to 35% too narrow, by our tests."], "caution": "The crystal's structure or ground state is in some doubt; see the notes after the results.", "values": {"mean_charges_e": {"Ca": 1.61, "Cl": -0.81}, "mean_basin_volumes_Å3": {"Ca": 13.2, "Cl": 35.4}}, "structure": {"cell": {"a": 6.365, "c": 4.147}, "sites": [["Ca", "2a", 0, 0, 0], ["Cl", "4f", 0.3026, 0.3026, 0]], "relaxed_in": "r²SCAN+rVV10", "starting_structure": "a calculated one from the Materials Project"}, "ground_state": {"method": "r²SCAN+rVV10", "program": "our DFT code", "energy_above_hull_meV_per_atom": 13, "magnetic_order": "none"}, "notes_on_the_results": {"notes": ["The remaining notes are on the crystal's structure and ground state.", "The crystal lies 13 meV per atom above another structure of this formula, one built by analogy in space group Pbca."]}, "run_times": {"this_property": ["Our DFT code, r²SCAN+rVV10 single point with Bader charges (6 atoms, 216 k-points): 9 s on 4 vCPUs (AMD EPYC)."]}}